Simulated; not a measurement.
{"title": "The resistivity that dilute N adds to HfAl", "method": "Plane-wave PAW DFT in our DFT code, at 570 eV with a Fermi–Dirac smearing of 0.1 eV. In a small cell of 64 sites, r²SCAN relaxed each defect from one or more shaken starts with no symmetry, and the lowest end was searched for lower electronic and magnetic states in each functional but LAK, which is run without spin, and only where r²SCAN finds no moment. A moment that gains under 0.01 eV is dropped. That form, and up to two within 0.2 eV of it, were then relaxed with their symmetry held in a large cell of 192 sites at the crystal's own lattice, which chose between them. The resistivity is that of a lone defect in the infinite metal, to all orders in the large cell's self-consistent potential (on 3×3×3 k-points), and is averaged over its equivalent sites and orientations. One at.% is one defect for each 100 of the crystal's atoms. At the Hf site and the Al site, a separate search in that small cell began with the guest in holes beside the empty site, or in the place of an unlike neighbour that had moved onto it. A few of its lowest new ends were further starts, and were ranked in the large cell too. One is taken if it's lower by about 0.02 eV or more. At the Hf site and the Al site, a lower form of another sort, with the guest well off that site or a host atom off its own, is given separately, as a pair. Its gain is from the final runs, while the energies of the next lowest ends are the relaxations', so the two can differ. PBEsol, RPBE and LAK take the same structure, scaled to their own volume of the crystal. It's the cold, dilute limit, with no phonons, clusters or Kondo effect, and with no spin–orbit coupling unless that is named.", "our tests": "In our r²SCAN tests on about ten symmetric defects in six good metals, a denser mesh or a smearing of 0.04 eV changed the resistivity by at most 2%, and a cell of half the size by at most 4% (or 5% for one very weak scatterer). On 28 impurities' places, about twice as many fresh starts of the same kinds found nothing lower by more than about 0.01 eV, but other kinds of start often did. The functionals' spread is no bound on the error. Every guest between the sites also had a separate search, which began with it in a host atom's place. That found a lower form for about one in twelve, all in compounds, and their records give that form or tell of it. About half of all the guests between the sites also had a wider search in VASP, which led to a form lower than ours for about 4% of them, so some of the rest probably have one too. Where H, B, C, N, O, F, P, S, Cl or Ar stands for a host atom, it was also searched from farther off that site. That found a lower form or pair at about one site in five, as their records say. Other guests had that search only in a few roomy hosts. About 600 of the searched sites also had a wider search in VASP, which led to a still lower form or pair at about 4% of them, so some of the rest probably have one too.", "lab check": "This method passed its lab check on elemental metals. The main method differed from the measured residual resistivities of 67 solutes and vacancies, in 12 elemental metals, by 30% on average, where our limit for passing is 35%. The 6 vacancies were off by a factor of 1.6 on average (5 too high), and the 12 solutes in cobalt by a factor of 1.6 on average (11 too low). The worst was a magnetic solute, too low by a factor of 4.9 in r²SCAN, but within a quarter in three other functionals. The main method differed from 6 less certain values, among them Ru's only two, by a factor of 2.3 on average. We found no measurement for Rh, Ir or a compound.", "host": {"formula": "HfAl", "structure": "CrB type", "space group": "Cmcm (63)", "a, b and c in r²SCAN, Å": [3.251, 10.82, 4.271]}, "defects": [{"defect": "N between the sites", "the added resistivity in the dilute limit, in µΩ·cm per at.%, as a mean over directions": {"r²SCAN": 16.2, "PBEsol": 16.3, "RPBE": 16.4, "LAK": 16.2}, "the methods' range, as % of their mean": 1, "that resistivity along each axis, in r²SCAN": {"a": 8.96, "b": 21.5, "c": 17.9}, "that resistivity from the small cell, in r²SCAN": {"relaxed": 16.0, "relaxed, with spin–orbit coupling": 16.8}, "the relaxed defect, in r²SCAN": {"nearest atoms' distances from it, Å (and those of their sites in the perfect crystal)": ["2 Al at 2.07 (2.06)", "2 Hf at 2.18 (2.15)", "2 Hf at 2.25 (2.29)"], "largest move of a host atom, Å": 0.06, "swelling of the crystal at a fixed number of sites, Å³, from the stress": 1.3}, "search": {"starts": 7, "of which ended in this form": 3, "next lowest ends, in r²SCAN": [{"eV higher, in the small cell": 1.36, "nearest atoms": {"Hf": 2, "Al": 4}, "shortest distance, Å": 2.09}, {"eV higher, in the small cell": 1.4, "nearest atoms": {"Al": 1, "Hf": 3}, "shortest distance, Å": 1.89}, {"eV higher, in the small cell": 1.55, "nearest atoms": {"Al": 2, "Hf": 3}, "shortest distance, Å": 1.93}]}}, {"defect": "N beside a vacancy on the Hf site", "the added resistivity in the dilute limit, in µΩ·cm per at.%, as a mean over directions": {"r²SCAN": 49.7, "PBEsol": 51.2, "RPBE": 50.3, "LAK": 47.9}, "the methods' range, as % of their mean": 7, "that resistivity along each axis, in r²SCAN": {"a": 21.5, "b": 73.5, "c": 54.2}, "that resistivity from the small cell, in r²SCAN": {"relaxed": 48.9, "with the host's atoms left on their sites": 47.9, "relaxed, with spin–orbit coupling": 50.1}, "the relaxed defect, in r²SCAN": {"nearest atoms' distances from it, Å (and those of their sites in the perfect crystal)": ["1 Al at 1.99 (2.02)", "1 Al at 2.07 (2.01)", "2 Hf at 2.14 (2.14)", "1 Hf at 2.24 (2.34)"], "largest move of a host atom, Å": 0.23, "distance from the site's middle, Å": 2.36, "swelling of the crystal at a fixed number of sites, Å³, from the stress": -2.1}, "search": {"starts": 7, "of which ended in this form": 2, "next lowest ends, in r²SCAN": [{"eV higher, in the large cell": 0.15, "nearest atoms": {"Al": 2, "Hf": 3}, "shortest distance, Å": 1.99}, {"eV higher, in the small cell": 1.59, "nearest atoms": {"Al": 2, "Hf": 2}, "shortest distance, Å": 1.86}, {"eV higher, in the small cell": 1.63, "nearest atoms": {"Al": 5, "Hf": 1}, "shortest distance, Å": 2.03}]}, "doubts": ["Some of these results are doubtful; see the notes after them."], "notes_on_the_results": {"doubts": ["In r²SCAN it's only metastable, since the same atoms are 0.44 eV lower as a pair: N at a vacancy of Al, near Al on the Hf site."]}}, {"defect": "N bound to a vacancy on the Al site", "the added resistivity in the dilute limit, in µΩ·cm per at.%, as a mean over directions": {"r²SCAN": 56.0, "PBEsol": 59.0, "RPBE": 56.7, "LAK": 52.0}, "the methods' range, as % of their mean": 13, "that resistivity along each axis, in r²SCAN": {"a": 21.0, "b": 78.9, "c": 68.2}, "that resistivity from the small cell, in r²SCAN": {"relaxed": 54.0, "with the host's atoms left on their sites": 27.3, "relaxed, with spin–orbit coupling": 55.5}, "the relaxed defect, in r²SCAN": {"nearest atoms' distances from it, Å (and those of their sites in the perfect crystal)": ["1 Hf at 2.08 (1.78)", "4 Hf at 2.26 (2.69)"], "largest move of a host atom, Å": 0.47, "distance from the site's middle, Å": 1.11, "swelling of the crystal at a fixed number of sites, Å³, from the stress": -3.6}, "search": {"starts": 7, "of which ended in this form": 3, "next lowest ends, in r²SCAN": [{"eV higher, in the small cell": 1.09, "nearest atoms": {"Al": 1, "Hf": 2}, "shortest distance, Å": 1.88}, {"eV higher, in the small cell": 1.36, "nearest atoms": {"Al": 1, "Hf": 5}, "shortest distance, Å": 2.1}, {"eV higher, in the small cell": 1.57, "nearest atoms": {"Al": 1, "Hf": 4}, "shortest distance, Å": 1.91}]}, "doubts": ["Some of these results are doubtful; see the notes after them."], "notes_on_the_results": {"doubts": ["In r²SCAN it's only metastable, since the same atoms are 0.41 eV lower as a pair: N in a hole 2.1 Å from a vacancy on the Al site."]}}], "lower pairs": [{"defect": "N at a vacancy of Al, near Al on the Hf site", "the added resistivity in the dilute limit, in µΩ·cm per at.%, as a mean over directions": {"r²SCAN": 55.6, "PBEsol": 57.5, "RPBE": 56.6, "LAK": 53.4}, "the methods' range, as % of their mean": 7, "its energy less that of N beside a vacancy on the Hf site, which has the same atoms, eV": {"r²SCAN": -0.44, "PBEsol": -0.49, "RPBE": -0.39}, "that resistivity along each axis, in r²SCAN": {"a": 22.8, "b": 78.3, "c": 65.6}, "that resistivity from the small cell, in r²SCAN": {"relaxed": 55.5, "relaxed, with spin–orbit coupling": 57.5}, "the relaxed defect, in r²SCAN": {"nearest atoms' distances from it, Å (and those of their sites in the perfect crystal)": ["1 Al at 2.08 (2.11)", "1 Hf at 2.13 (2.14)", "1 Hf at 2.14 (2.17)", "1 Hf at 2.17 (2.24)", "1 Hf at 2.28 (2.30)"], "largest move of a host atom, Å": 2.95, "distance from the site's middle, Å": 3.86, "its distance from the nearest site, which is Al's, Å": 2.05, "host atoms that moved over 1 Å": ["Al by 2.95 Å, to 0.27 Å from the nearest site, which is Hf's"], "swelling of the crystal at a fixed number of sites, Å³, from the stress": -7.0}, "search": {"starts": 9, "of which ended in this form": 1, "next lowest ends, in r²SCAN": [{"eV higher, in the large cell": 0.0, "nearest atoms": {"Al": 1, "Hf": 4}, "shortest distance, Å": 2.08}, {"eV higher, in the large cell": 0.44, "nearest atoms": {"Al": 2, "Hf": 3}, "shortest distance, Å": 1.99}]}, "doubts": ["Some of these results are doubtful; see the notes after them."], "notes_on_the_results": {"doubts": ["Another form lies within 0.04 eV, and may be the real one."]}}, {"defect": "N in a hole 2.1 Å from a vacancy on the Al site", "the added resistivity in the dilute limit, in µΩ·cm per at.%, as a mean over directions": {"r²SCAN": 30.8, "PBEsol": 31.2, "RPBE": 31.4, "LAK": 30.4}, "the methods' range, as % of their mean": 3, "its energy less that of N bound to a vacancy on the Al site, which has the same atoms, eV": {"r²SCAN": -0.41, "PBEsol": -0.35, "RPBE": -0.37}, "that resistivity along each axis, in r²SCAN": {"a": 13.1, "b": 42.7, "c": 36.7}, "that resistivity from the small cell, in r²SCAN": {"relaxed": 30.5, "with the host's atoms left on their sites": 29.1, "relaxed, with spin–orbit coupling": 31.8}, "the relaxed defect, in r²SCAN": {"nearest atoms' distances from it, Å (and those of their sites in the perfect crystal)": ["1 Al at 2.08 (2.09)", "2 Hf at 2.13 (2.16)", "1 Hf at 2.18 (2.27)", "1 Hf at 2.26 (2.26)"], "largest move of a host atom, Å": 0.09, "distance from the site's middle, Å": 2.09, "swelling of the crystal at a fixed number of sites, Å³, from the stress": -2.2}, "search": {"starts": 8, "of which ended in this form": 1, "next lowest ends, in r²SCAN": [{"eV higher, in the large cell": 0.39, "nearest atoms": {"Hf": 5}, "shortest distance, Å": 2.08}]}}], "where it sits": {"about": "Each place's energy over the lowest one's, in eV, with any host atom that it replaces returned to the crystal. Vibrations are left out, and this doesn't say how much dissolves. Those of the lower pairs that have a displaced host atom are left out of all this, and can be the lowest near a bound. The energies depend on the host's chemical potentials, and are given at the two outer bounds, where one of its own point defects costs nothing. A compound that forms a second phase first can stop an eV or more short of either. A functional is left out if those defects lack it, or if in it they would form by themselves. A place that is lowest at both bounds is lowest at any composition, and otherwise these don't settle it.", "at the bound that is rich in Hf": {"between the sites": {"r²SCAN": 0.0, "PBEsol": 0.0, "RPBE": 0.0}, "beside a vacancy on the Hf site": {"r²SCAN": 3.71, "PBEsol": 3.62, "RPBE": 3.27}, "bound to a vacancy on the Al site": {"r²SCAN": 1.28, "PBEsol": 1.39, "RPBE": 1.11}, "in a hole 2.1 Å from a vacancy on the Al site": {"r²SCAN": 0.86, "PBEsol": 1.04, "RPBE": 0.74}}, "at the bound that is rich in Al": {"between the sites": {"r²SCAN": 0.0, "PBEsol": 0.0, "RPBE": 0.0}, "beside a vacancy on the Hf site": {"r²SCAN": 2.38, "PBEsol": 2.46, "RPBE": 2.09}, "bound to a vacancy on the Al site": {"r²SCAN": 2.61, "PBEsol": 2.55, "RPBE": 2.28}, "in a hole 2.1 Å from a vacancy on the Al site": {"r²SCAN": 2.19, "PBEsol": 2.2, "RPBE": 1.92}}, "halfway between those": {"between the sites": {"r²SCAN": 0.0, "PBEsol": 0.0, "RPBE": 0.0}, "beside a vacancy on the Hf site": {"r²SCAN": 3.04, "PBEsol": 3.04, "RPBE": 2.68}, "bound to a vacancy on the Al site": {"r²SCAN": 1.94, "PBEsol": 1.97, "RPBE": 1.69}, "in a hole 2.1 Å from a vacancy on the Al site": {"r²SCAN": 1.53, "PBEsol": 1.62, "RPBE": 1.33}}}, "series": ["The resistivity of N between the sites in conductors for wiring", "The resistivity of foreign atoms between the sites of HfAl", "The resistivity of N in place of an atom in conductors for wiring", "The resistivity of foreign atoms on the Hf site of HfAl", "The resistivity of foreign atoms on the Al site of HfAl", "The resistivity of N paired with a vacancy or a displaced atom in conductors for wiring"], "structures, in r²SCAN": {"crystal": {"primitive vectors, Å": [[3.2514, 0.0, 0.0], [0.0, 0.0, 4.271], [1.6257, -5.4098, 0.0]], "atoms, Å": ["Hf 1.6257 -3.6478 1.0678", "Hf 3.2514 -1.762 3.2033", "Al 1.6257 -0.7598 1.0678", "Al 3.2514 -4.6501 3.2033"], "supercell, in primitive vectors": [[4, 2, -2], [-4, 2, 2], [2, -2, 2]]}, "N between the sites": {"place in the crystal, Å": [1.626, -3.381, 3.203], "nearest atoms, from there": ["N 0 0 0", "Al 1.653 -1.251 0", "Al -1.653 -1.251 0", "Hf 0 -0.268 -2.168", "Hf 0 -0.268 2.168", "Hf 1.593 1.587 0", "Hf -1.593 1.587 0", "Al 0 2.659 -2.161", "Al 0 2.659 2.161", "Hf 0 -3.848 0", "Al -1.603 -2.787 2.136", "Al 1.603 -2.787 -2.136", "Al 1.603 -2.787 2.136", "Al -1.603 -2.787 -2.136", "Hf -3.262 -0.274 2.151", "Hf 3.262 -0.274 -2.151", "Hf 3.262 -0.274 2.151", "Hf -3.262 -0.274 -2.151", "Al 0 4.123 0", "Al -3.259 2.617 2.13", "Al 3.259 2.617 -2.13", "Al 3.259 2.617 2.13", "Al -3.259 2.617 -2.13", "Al 1.646 -1.275 4.284", "Al 1.646 -1.275 -4.284", "Al -1.646 -1.275 4.284", "Al -1.646 -1.275 -4.284"]}, "N beside a vacancy on the Hf site": {"place in the crystal, Å": [1.626, -3.648, 1.068], "nearest atoms, from there": ["N 1.637 1.7 0", "Al -1.418 -0.946 -2.067", "Al -1.418 -0.946 2.067", "Al -0.085 2.697 0", "Al 1.502 -1.018 2.14", "Al 1.502 -1.018 -2.14", "Al 1.523 -2.508 0", "Al -1.528 -2.526 0", "Hf 3.141 0.043 0", "Hf -3.225 0.003 0", "Hf 1.633 1.876 2.129", "Hf 1.633 1.876 -2.129", "Hf -1.682 1.919 -2.238", "Hf -1.682 1.919 2.238", "Hf 0.004 -3.587 -2.204", "Hf 0.004 -3.587 2.204", "Al -3.197 2.881 0", "Hf -0.006 -0.001 4.346", "Hf -0.006 -0.001 -4.346", "Al 3.323 2.894 0", "Al 0.024 4.374 -2.118", "Al 0.024 4.374 2.118", "Al 0.025 2.889 4.29", "Al 0.025 2.889 -4.29", "Hf -3.217 -3.487 -2.102", "Hf -3.217 -3.487 2.102"]}, "N bound to a vacancy on the Al site": {"place in the crystal, Å": [1.626, -0.76, 1.068], "nearest atoms, from there": ["N 0 -1.108 0", "Hf 1.495 -0.914 1.69", "Hf 1.495 -0.914 -1.69", "Hf -1.495 -0.914 -1.69", "Hf -1.495 -0.914 1.69", "Al 0 1.567 -2.086", "Al 0 1.567 2.086", "Hf 1.655 2.53 0", "Hf -1.655 2.53 0", "Hf 0 -3.184 0", "Al 3.472 0.047 0", "Al -3.472 0.047 0", "Al 0 -0.025 4.146", "Al 0 -0.025 -4.146", "Al 3.247 1.521 2.119", "Al -3.247 1.521 -2.119", "Al -3.247 1.521 2.119", "Al 3.247 1.521 -2.119", "Hf 3.345 -2.898 0", "Hf -3.345 -2.898 0", "Al 1.707 -3.875 2.114", "Al 1.707 -3.875 -2.114", "Al -1.707 -3.875 -2.114", "Al -1.707 -3.875 2.114", "Hf 0 4.431 -2.135", "Hf 0 4.431 2.135"]}, "N at a vacancy of Al, near Al on the Hf site": {"place of the site that lost its atom, Å": [1.626, -3.648, 1.068], "nearest atoms, from there": ["Al -0.032 0.266 -0.047", "Al 1.435 -1.001 2.107", "Al -1.464 -0.991 2.117", "Al -1.575 -0.987 -2.11", "Al 1.464 -2.466 -0.061", "Al -1.481 -2.533 0.001", "Al 0.011 2.952 -0.006", "Hf 3.182 -0.05 -0.016", "Hf -3.196 -0.03 0.028", "Hf -1.589 1.867 -2.137", "Hf 1.604 1.882 2.12", "Hf -1.61 1.881 2.119", "Hf 1.659 1.819 -2.138", "N 3.211 0.299 -2.119", "Hf 0.003 -3.6 2.218", "Hf -0.004 -3.615 -2.203", "Al -3.225 2.88 -0.009", "Hf -0.018 0.009 -4.334", "Al 3.218 2.919 0.017", "Hf -0.001 -0.008 4.369", "Al 0.025 4.41 -2.147", "Al -0.006 4.414 2.145", "Al -0.002 2.88 4.271", "Al 1.607 -2.472 -4.23", "Al 0.019 2.89 -4.271", "Hf 3.196 -3.475 2.091", "Hf -3.213 -3.477 2.083", "Hf 3.219 -0.017 -4.236", "Al 4.868 -0.952 -2.127", "Hf 4.855 1.876 -2.126"]}, "N in a hole 2.1 Å from a vacancy on the Al site": {"place of the site that lost its atom, Å": [1.626, -0.76, 1.068], "nearest atoms, from there": ["N -1.629 -1.313 0", "Al 0.024 1.476 -2.095", "Al 0.024 1.476 2.095", "Hf -0.046 -2.81 0", "Hf -1.608 -0.975 -2.104", "Hf -1.608 -0.975 2.104", "Hf 1.649 -0.99 2.143", "Hf 1.649 -0.99 -2.143", "Hf 1.632 2.518 0", "Hf -1.607 2.542 0", "Al -3.279 -0.05 0", "Al 3.298 0.006 0", "Al -3.218 1.513 -2.124", "Al -3.218 1.513 2.124", "Al 3.245 1.523 2.13", "Al 3.245 1.523 -2.13", "Al 0.017 0.014 4.266", "Al 0.017 0.014 -4.266", "Hf 3.221 -2.853 0", "Hf -3.25 -2.891 0", "Al 1.604 -3.881 2.13", "Al 1.604 -3.881 -2.13", "Al -1.617 -3.924 -2.159", "Al -1.617 -3.924 2.159", "Hf -0.002 4.392 -2.125", "Hf -0.002 4.392 2.125"]}}, "run_times": ["r²SCAN relaxation of the perfect crystal in our DFT code (4 atoms): 24 s on 8 vCPUs (AMD EPYC).", "r²SCAN relaxations from several starts, without symmetry, in our DFT code, 6 runs (64 to 65 atoms): 411 to 6,044 s each on 16 vCPUs (AMD EPYC, AMD EPYC 9755, AMD EPYC 9R45, Intel Xeon, Intel Xeon Platinum 8488C).", "r²SCAN search for lower electronic states in our DFT code, 4 runs (64 to 65 atoms): 712 to 1,751 s each on 16 vCPUs (Intel Xeon, Intel Xeon 6975P-C).", "PBEsol stresses of the perfect crystal, for its volume, in our DFT code (4 atoms): 81 s on 8 vCPUs (AMD EPYC).", "PBEsol search for lower electronic states in our DFT code, 4 runs (64 to 65 atoms): 438 to 807 s each on 16 vCPUs (AMD EPYC 9755, Intel Xeon, Intel Xeon 6975P-C).", "RPBE stresses of the perfect crystal, for its volume, in our DFT code (4 atoms): 79 s on 8 vCPUs (AMD EPYC).", "RPBE search for lower electronic states in our DFT code, 4 runs (64 to 65 atoms): 229 to 1,252 s each on 16 vCPUs (AMD EPYC 9755, AMD EPYC 9R45, Intel Xeon).", "r²SCAN relaxation in our DFT code, in which at least one calculation stopped for want of memory, 7 runs: 212 to 1,425 s each on 16 vCPUs (AMD EPYC, Intel Xeon, Intel Xeon 6975P-C).", "r²SCAN relaxation in our DFT code, 7 runs (192 to 193 atoms): 33 to 44 s each on one H100.", "r²SCAN residual resistivity in our DFT code, 10 runs (64 to 193 atoms): 105 to 1,736 s each on 16 vCPUs (AMD EPYC, AMD EPYC 9755, Intel Xeon, Intel Xeon 6975P-C).", "PBEsol residual resistivity in our DFT code (193 atoms): 645 s on 16 vCPUs (Intel Xeon 6975P-C).", "RPBE residual resistivity in our DFT code, in which at least one calculation stopped for want of memory, 5 runs: 92 to 466 s each on 16 vCPUs (AMD EPYC, Intel Xeon, Intel Xeon 6975P-C, Intel Xeon Platinum 8259CL).", "RPBE residual resistivity in our DFT code, 5 runs (192 to 193 atoms): 24 to 37 s each on one H100.", "LAK stresses of the perfect crystal, for its volume, in our DFT code (4 atoms): 68 s on 8 vCPUs (AMD EPYC).", "LAK residual resistivity in our DFT code, in which at least one calculation stopped for want of memory, 5 runs: 127 to 362 s each on 16 vCPUs (AMD EPYC, AMD EPYC 9755, Intel Xeon).", "LAK residual resistivity in our DFT code, 5 runs (192 to 193 atoms): 34 to 46 s each on one H100.", "r²SCAN+SOC residual resistivity in our DFT code, in which at least one calculation stopped for want of memory, 5 runs: 75 to 1,085 s each on 16 vCPUs (AMD EPYC, Intel Xeon, Intel Xeon 6975P-C).", "r²SCAN+SOC residual resistivity in our DFT code, 5 runs (64 to 65 atoms): 30 to 45 s each on one H100.", "r²SCAN single point on the perfect supercell in our DFT code, 2 runs (64 to 192 atoms): 29 to 251 s each on 16 vCPUs (AMD EPYC, AMD EPYC 9755).", "PBEsol single point on the perfect supercell in our DFT code (192 atoms): 100 s on 16 vCPUs (Intel Xeon 6975P-C).", "RPBE single point on the perfect supercell in our DFT code (192 atoms): 181 s on 16 vCPUs (AMD EPYC 9755).", "r²SCAN stresses of the perfect crystal, for its volume, in our DFT code (4 atoms): 77 s on 8 vCPUs (AMD EPYC).", "r²SCAN residual resistivity in our DFT code, in which at least one calculation stopped for want of memory, 3 runs: 91 to 812 s each on 16 vCPUs (AMD EPYC, AMD EPYC 9755).", "r²SCAN residual resistivity in our DFT code, 3 runs (192 atoms): 35 to 46 s each on one H100.", "PBEsol residual resistivity in our DFT code, in which at least one calculation stopped for want of memory, 4 runs: 138 to 479 s each on 16 vCPUs (AMD EPYC, Intel Xeon, Intel Xeon 6975P-C).", "PBEsol residual resistivity in our DFT code, 4 runs (192 atoms): 27 to 36 s each on one H100.", "r²SCAN search for lower electronic states in our DFT code, in which at least one calculation stopped for want of memory: 1,007 s on 16 vCPUs (Intel Xeon).", "r²SCAN search for lower electronic states in our DFT code (64 atoms): 41 s on one H100.", "PBEsol search for lower electronic states in our DFT code, in which at least one calculation stopped for want of memory: 137 s on 16 vCPUs (AMD EPYC).", "PBEsol search for lower electronic states in our DFT code (64 atoms): 23 s on one H100.", "RPBE search for lower electronic states in our DFT code, in which at least one calculation stopped for want of memory: 229 s on 16 vCPUs (AMD EPYC).", "RPBE search for lower electronic states in our DFT code (64 atoms): 25 s on one H100."]}